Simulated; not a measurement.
{"formula": "Rb2MgHF3", "space_group": "Immm", "property": "electric field gradients and quadrupole couplings", "method": {"name": "r²SCAN", "program": "dft", "known_error": "In our tests on 74 crystals, 83 quadrupole couplings of various elements lay typically 10% from the measured ones, and within 25% four times in five, though small ones can be far off."}, "notes": ["The gradients are for atoms at rest. Vzz is the tensor's principal value of largest size. A coupling is the size of eQVzz/h, for the isotope's tabulated quadrupole moment Q (Stone, IAEA, INDC(NDS)-0833, 2021). A site's number counts its element's sites in the structure's order.", "Our tests had no ²H.", "The remaining notes are on the crystal's structure and ground state.", "The gap in r²SCAN is typically 20 to 30% too narrow, by our tests."], "structure": {"cell": {"a": 4.046, "b": 4.07, "c": 13.83}, "sites": [["Rb", "4i", 0, 0, 0.3507], ["Mg", "2a", 0, 0, 0], ["H", "2b", 0, 0.5, 0.5], ["F", "2d", 0.5, 0, 0.5], ["F", "4i", 0, 0, 0.1445]], "relaxed_in": "r²SCAN", "starting_structure": "a calculated one from the Alexandria database"}, "values": {"sites": {"Rb": {"Vzz_1e21_V_per_m2": 0.38, "asymmetry": 0.3, "isotope": "87Rb", "quadrupole_coupling_size_MHz": 1.24, "highest_NQR_line_MHz": 0.629}, "Mg": {"Vzz_1e21_V_per_m2": -0.95, "asymmetry": 0.36, "Vzz_axis": "along c (towards a neighbouring F)", "isotope": "25Mg", "quadrupole_coupling_size_MHz": 4.56, "highest_NQR_line_MHz": 1.34}, "H": {"Vzz_1e21_V_per_m2": 0.48, "asymmetry": 0.0, "isotope": "2H", "quadrupole_coupling_size_MHz": 0.033, "highest_NQR_line_MHz": 0.025}, "F1": {"Vzz_1e21_V_per_m2": 4.73, "asymmetry": 0.15}, "F2": {"Vzz_1e21_V_per_m2": 2.53, "asymmetry": 0.12}}}, "ground_state": {"method": "r²SCAN", "program": "dft", "energy_above_hull_meV_per_atom": 16, "magnetic_order": "none"}, "run_times": {"this_property": ["r²SCAN single point with electric field gradients (7 atoms, 336 k-points): 10 s on 4 vCPUs (Intel Xeon)."]}}